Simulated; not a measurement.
{"formula": "TiRuRhGa", "space_group": "F-43m", "property": "orbital make-up of the electronic states", "method": {"name": "r²SCAN, with Löwdin's projections of the states", "program": "our DFT code", "known_error": "In our tests on 61 crystals, our DFT code and VASP agreed within 0.05 eV on a centre and 1 point on a share nine times in ten, but another choice of orbitals often changes a share by 10 to 60% of itself, and typically moves a centre by 0.1 eV, or by 0.3 for an early metal's d and 0.7 for a metal's p."}, "notes": ["Our DFT code projects the states on free atoms' orbitals, made orthogonal by Löwdin's method, and our own script averages over energy, so counts and shares are approximate.", "A shell's centre is the mean energy of the middle 80% of its filled states, over all its element's atoms, and its marks are the means around their 10% and 90% points. Its count includes its share of the bonds, so a formally empty shell has one too.", "Energies are from the Fermi level, and states are counted down to −12 eV, or −17 for Ti 3d, Ga 4s and Ga 4p. A shell may have gaps between its marks, so its centre is a mean and needn't be a level. Weight in a distant band can pull a mark far out, and the centre too.", "Densities of states are of both spins, and are converged to about 5%, except beside narrow peaks and in dips. Those at the Fermi level are averaged over about 0.1 eV, so beside a steep edge they take in its tail.", "The rest of the states lies in shells that aren't named, such as most elements' outer s, or in no orbital, as between the atoms. Most metals' empty p shells aren't projected on, so their neighbours' counts and shares take in part of that weight."], "values": {"filled_shells": {"Ti 3d": {"electrons_per_atom": 2.7, "centre_eV": -3.07, "lower_mark_eV": -5.6, "upper_mark_eV": -1.2}, "Ru 4d": {"electrons_per_atom": 7.5, "centre_eV": -2.89, "lower_mark_eV": -5.1, "upper_mark_eV": -1.5}, "Rh 4d": {"electrons_per_atom": 8.3, "centre_eV": -3.64, "lower_mark_eV": -5.3, "upper_mark_eV": -1.9}, "Ga 4s": {"electrons_per_atom": 1.1, "centre_eV": -7.84, "lower_mark_eV": -9.2, "upper_mark_eV": -2.3}, "Ga 4p": {"electrons_per_atom": 2.3, "centre_eV": -4.15, "lower_mark_eV": -6.0, "upper_mark_eV": -1.5}}, "states_at_the_fermi_level_per_eV_per_atom": 0.065, "mean_states_per_eV_per_atom_in_ranges_from_the_fermi_level": {"−1.5 to 0 eV": 0.34, "−0.3 to 0 eV": 0.029, "0 to 0.3 eV": 0.23, "0 to 1.5 eV": 0.93}, "shares_at_the_fermi_level_percent": {"Ru 4d": 44, "Rh 4d": 35, "Ti 3d": 16, "Ga 4p": 4, "the rest": 2}, "states_at_the_fermi_level_per_eV_per_atom_of_its_element": {"Ti 3d": 0.041, "Ru 4d": 0.11, "Rh 4d": 0.092, "Ga 4s": 0.0, "Ga 4p": 0.009}}, "structure": {"cell": {"a": 6.054}, "sites": [["Ti", "4a", 0, 0, 0], ["Ru", "4c", 0.25, 0.25, 0.25], ["Rh", "4d", 0.75, 0.75, 0.75], ["Ga", "4b", 0.5, 0.5, 0.5]], "relaxed_in": "r²SCAN", "starting_structure": "a calculated one from the Alexandria database"}, "ground_state": {"method": "r²SCAN", "program": "our DFT code", "energy_above_hull_meV_per_atom": 0, "magnetic_order": "none"}, "notes_on_the_results": {"notes": ["Within 1.5 eV of the Fermi level the density of states, per eV and atom and averaged over about 0.1 eV, is highest (1.49) at +1.00 eV. Within 1.5 eV of the Fermi level it is lowest (0.028) at −0.15 eV."]}, "run_times": {"this_property": ["Our DFT code, r²SCAN single point with density of states (4 atoms, 10×10×10 k-mesh, 19×19×19 k-mesh for the density of states): 17 s on 4 vCPUs (AMD EPYC)."]}}